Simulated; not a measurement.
{"formula": "CaIr3Ge2", "space_group": "P6/mmm", "property": "relaxed structure and formation energy", "method": {"name": "r²SCAN", "program": "our DFT code", "known_error": "On alloys and other crystals with few anions or none in our tests, it missed measured formation enthalpies by 0.05 eV per atom and volumes by 1.5% on average. Its competing phases and elements may have used any of our builds. Put on one zero, their energies agreed within 0.13 meV per atom in nine of ten, but about one magnetic run in fifty ended in another state."}, "notes": ["A learned potential took the relaxation's first steps, and DFT finished it. No distortion of lower symmetry was looked for, except any that an order of spins or orbitals brings, so the crystal may be unstable against one.", "The values with spin–orbit coupling rest on a further run, with no atom moved. All the others leave it out. In our tests on six compounds, our DFT code and VASP differed by 0.01 eV per atom on average in the coupling's effect on the formation energy.", "The hull is built from a list of measured and predicted phases of these elements, in the same method. Most of those were relaxed by a learned potential and then loosely by DFT, which in a few left the potential's cell as it was.", "In our tests the cohesive energies of 22 transition metals missed by 0.4 eV per atom on average, and a compound carries its elements' errors in proportion.", "The states at the Fermi level are averaged over about 0.1 eV.", "The formation energy is relative to fcc Ca, fcc Ir and diamond Ge.", "Our list of phases has no other structure of this formula, so none was compared."], "structure": {"cell": {"a": 5.622, "c": 3.775}, "sites": [["Ca", "1a", 0, 0, 0], ["Ir", "3g", 0.5, 0, 0.5], ["Ge", "2c", "1/3", "2/3", 0]], "relaxed_in": "r²SCAN", "before_relaxation": {"source": "a calculated one from the Alexandria database", "space_group": "P6/mmm", "cell": {"a": 5.655, "c": 3.834}, "sites": [["Ca", "1a", 0, 0, 0], ["Ir", "3g", 0.5, 0, 0.5], ["Ge", "2c", "1/3", "2/3", 0]]}}, "values": {"formation_energy_eV_per_atom": -0.555, "energy_above_hull_meV_per_atom": 59, "cohesive_energy_eV_per_atom": 5.76, "band_gap_eV": 0.0, "states_at_fermi_level_per_eV_per_atom": 0.4, "unenhanced_sommerfeld_coefficient_mJ_per_K2_per_mol_of_atoms": 0.95, "density_g_per_cm3": 12.25, "volume_Å3_per_atom": 17.22, "magnetic_order": "none", "formation_energy_with_spin_orbit_eV_per_atom": -0.535, "band_gap_with_spin_orbit_eV": 0.0, "states_at_fermi_level_with_spin_orbit_per_eV_per_atom": 0.4, "dimensions_of_bonding": 3, "is_polar": false, "nearest_neighbours_Å": {"Ir–Ge": 2.49, "Ca–Ge": 3.25}, "neighbours": {"Ca": "6 Ge at 3.25 Å, 12 Ir at 3.39 Å and 2 Ca at 3.78 Å", "Ir": "4 Ge at 2.49 Å, 4 Ir at 2.81 Å and 4 Ca at 3.39 Å", "Ge": "6 Ir at 2.49 Å, 3 Ca at 3.25 Å and 3 Ge at 3.25 Å"}, "lowest_mixture_of_other_formulas": [{"formula": "CaIr2Ge2", "space_group": "I4/mmm", "share_of_atoms": 0.833, "formation_energy_eV_per_atom": -0.736, "structure_is_from": "the Materials Project"}, {"formula": "Ir", "share_of_atoms": 0.167}], "energy_above_that_mixture_meV_per_atom": 59}, "notes_on_the_results": {"notes": ["No lower state came from starting with parallel spins."]}, "run_times": {"relaxation_and_ground_state": ["The learned potential PET-MAD, first guess at the structure, which DFT may not use (6 atoms): 19 s on 4 vCPUs (Intel Xeon).", "Our DFT code, r²SCAN single point, 5 runs (6 atoms): from 4 s (96 k-points, spin-polarised) to 8 s (1,053 k-points) on 4 vCPUs (AMD EPYC), summing to 31 s.", "Our DFT code, r²SCAN relaxation (6 atoms, 490 k-points, 5 steps): 7 s on 4 vCPUs (AMD EPYC).", "Our DFT code, r²SCAN relaxation (6 atoms, 1,053 k-points, 4 steps): 4 s on 16 vCPUs (AMD EPYC).", "Our DFT code, r²SCAN single point with band energies (6 atoms, 539 k-points, bands at 185 k-points): 7 s on 4 vCPUs (AMD EPYC).", "Our DFT code, r²SCAN single point with density of states (6 atoms, 200 k-points, 1,600-point k-mesh for the density of states): 8 s on 4 vCPUs (AMD EPYC).", "Our DFT code, r²SCAN+SOC single point with density of states (6 atoms, 200 k-points, 1,600-point k-mesh for the density of states): 11 s on 16 vCPUs (AMD EPYC).", "Together these used 8.8 vCPU-minutes."]}}